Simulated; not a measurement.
{"material": "amorphous SiO₂/largely crystalline HfO₂ with an oxide layer of Ta, at 10.9×10¹⁴ cations/cm²", "family": "thinner and thicker dipole layers between amorphous silica and largely crystalline hafnia", "design": {"dopant": "Ta", "codopant": null, "share": 50, "cations": 12}, "added_cations_1e14_per_cm2": {"Ta": 10.88}, "method": "Learned potentials made this structure. NEP89 quenched the two films, and PET-MAD relaxed them, and then, with every mass set to 25 u, melted the middle of the stack at 5000 K, held it at 3200 K for 4.5 ps, cooled it to 1400 K in 9 ps and then to 100 K, and relaxed it. r²SCAN at 500 eV (PAW, Γ point, dipole correction) then relaxed it for up to 12 steps, towards 0.12 eV/Å. Atoms tagged 0 stayed where the potentials put them, and those tagged 2 moved as one body. The undoped stacks' and crystalline oxides' values were calculated beforehand in the DFT code, with the same PAW files. A threshold shift is the vacuum step of a blank, which is the same stack with a layer of HfO₂, less this stack's. The blank's layer has as many cations as this one. What HSE06 adds to the blank is taken from a blank with eight. No cell was tested for whether bonds still join the silica to the hafnia.", "check_against_measurements": "At this dose the method failed its check. With La, Al and Y, mean shifts from the blank were 0.37 V off, where predicting no shift gives 0.29, though the three came out in the measured order. From the stack with no layer, which wasn't the check's zero, they were 0.20 V off. The measured values were interpolated or scaled from other doses, and the other elements and quantities are unchecked at this one. Measured with Ta alone, in other stacks: about +0.1 V from a cap of unknown dose (Sato et al., VLSI Symposium 2008).", "limits": "There is no silicon channel, gate metal or fixed charge, and the layer was put at the interface by hand. The potentials have no explicit long-range electrostatics. PET-MAD's energies favour large dipoles more than r²SCAN's do, so it probably exaggerates differences between layers. The slab's free faces can set its gap. The melt's height is fixed by an assumed volume for each oxide, which the added thickness mostly repeats.", "note": "This is one small glass. Its step scatters from glass to glass by 0.6 to 1.2 V, depending on the layer, so only the mean of many is a prediction. A state's shares are as the DFT code divides it among the atoms, and another division would give other shares.", "zero_of_the_shifts": "The blank only adds HfO₂ to HfO₂, which should shift nothing, yet its vacuum step lies 0.41 ± 0.05 V from that of the stack with no layer, for an unknown cause. So the zero of these shifts is unsure by about that much, and those from the blank were mostly more negative than the measured ones. This layer's mean shift is negative from the blank and positive from the stack with no layer, so the calculation doesn't show which way it moves a threshold.", "threshold_shift_of_all_cells_V": {"mean": -0.365, "standard_error": 0.061, "cells": 128, "mean_from_the_stack_with_no_layer": 0.045}, "r2SCAN": {"vacuum_step_hafnia_less_silica_eV": -1.597, "slab_gap_eV": 3.783, "highest_filled_state_shares": {"O": 0.95, "Si": 0.0, "Hf": 0.05, "Ta": 0.0}, "lowest_empty_state_shares": {"O": 0.34, "Si": 0.0, "Hf": 0.02, "Ta": 0.64}, "threshold_shift_V": -0.117, "largest_force_left_eV_per_angstrom": 0.225, "dopants": {"Ta": {"effective_coordination_number": 4.88, "oxygen_bond_angstrom": 1.928, "share_of_its_oxygens_on_Si": 0.05, "share_of_its_oxygens_on_Hf": 0.32}}, "Si_O_Si_bridges": 47, "oxygens_on_one_Si": 2, "O_O_bonds": 0}, "structure_from_the_learned_potentials": {"cell_angstrom": [10.5, 10.5, 31.0], "elements": "O Si Si O O Si Si O O Si O O O O O O Si Si O O O O O Si O O O O O Si O O Si Si Si O O O O O Si O Si O O Si O Si O O O O O O Si Si Si O Si O Si O O O O O Si Si Si O O O O O O O Hf O O Hf Hf O Hf O Hf O O Hf O O O Hf O O Hf O Hf O O Hf O O O O Hf O O O Hf Hf O O O Hf O Hf O Hf O O O Hf O Hf O Hf O O O Hf O O Hf O O Hf O Hf O O O Hf O O Ta Ta O O O Ta O O Ta O O Ta O O O O O Ta O O Ta O O O O O Ta O O Ta O O Ta O O O O Ta O Ta O O", "tags": "011101101001001000001100111100000101100011010011010001100011010011011000122121121211212112122221111211222212211222212111211221121211122122112122111111111111111111111111111111111111111111", "positions_angstrom": [[3.617, 1.126, 7.191], [9.962, 2.943, 12.005], [8.314, 0.68, 11.913], [8.464, 0.679, 10.283], [2.63, 7.328, 5.364], [6.815, 5.962, 11.444], [1.516, 1.375, 10.502], [6.095, 4.151, 5.601], [7.26, 7.176, 12.437], [1.507, 3.139, 5.987], [9.418, 0.23, 5.818], [1.904, 8.21, 9.831], [2.141, 4.634, 5.748], [0.182, 6.115, 5.81], [6.212, 2.913, 9.953], [10.441, 2.784, 5.655], [6.279, 2.517, 5.791], [1.749, 6.162, 6.14], [7.219, 9.412, 6.67], [8.988, 1.961, 7.741], [1.954, 10.484, 11.201], [8.733, 3.249, 10.952], [2.459, 2.173, 5.09], [8.832, 9.543, 6.771], [6.596, 4.453, 12.048], [4.23, 8.906, 10.534], [9.091, 8.01, 10.612], [1.418, 5.867, 13.421], [9.32, 8.074, 6.374], [2.61, 7.685, 8.46], [4.846, 8.746, 6.131], [6.202, 2.205, 7.39], [6.778, 5.261, 6.592], [8.612, 8.07, 12.183], [9.443, 6.507, 6.746], [0.376, 1.127, 9.406], [7.008, 1.676, 12.13], [1.699, 2.822, 7.582], [9.465, 6.393, 8.378], [7.808, 2.2, 5.34], [0.055, 5.818, 12.539], [5.487, 6.543, 10.751], [3.26, 8.761, 5.907], [0.066, 5.878, 10.886], [5.09, 1.649, 5.075], [9.194, 1.832, 6.116], [2.868, 1.794, 9.731], [2.661, 9.031, 11.027], [9.324, 9.931, 8.269], [7.964, 5.746, 10.331], [3.969, 6.852, 8.773], [2.619, 8.9, 7.385], [6.53, 4.688, 8.091], [9.523, 1.502, 12.655], [7.12, 3.084, 11.275], [3.077, 2.262, 8.218], [6.088, 8.315, 7.037], [6.265, 6.781, 6.547], [9.344, 6.516, 9.977], [10.017, 4.3, 12.906], [3.602, 1.123, 5.56], [0.954, 2.601, 11.422], [8.343, 5.433, 6.247], [1.749, 6.509, 7.748], [8.312, 9.648, 12.493], [7.64, 8.216, 16.107], [5.746, 3.326, 8.468], [9.363, 0.88, 8.946], [4.98, 7.679, 9.746], [5.972, 8.356, 8.67], [3.092, 10.142, 5.057], [4.138, 3.494, 8.318], [6.732, 2.633, 22.309], [0.265, 7.956, 23.919], [0.314, 9.707, 25.874], [1.411, 9.706, 22.295], [1.68, 9.705, 24.399], [4.17, 5.791, 21.495], [8.971, 0.853, 20.388], [6.929, 2.698, 24.418], [0.032, 7.954, 21.768], [5.517, 0.953, 23.929], [8.119, 2.754, 20.149], [4.1, 2.678, 22.24], [9.52, 4.449, 25.51], [6.408, 1.525, 20.039], [8.372, 9.703, 25.939], [0.097, 4.553, 21.748], [3.467, 6.629, 18.402], [8.04, 4.448, 24.131], [8.556, 2.251, 18.15], [6.928, 6.199, 24.417], [3.115, 9.703, 25.934], [8.374, 6.202, 25.939], [1.679, 2.704, 24.396], [9.447, 2.878, 21.691], [5.0, 7.745, 21.876], [6.794, 10.029, 22.23], [9.31, 4.676, 19.672], [6.932, 9.7, 24.413], [3.273, 9.453, 18.719], [9.1, 7.937, 20.094], [5.558, 2.698, 25.89], [5.513, 4.448, 23.931], [1.678, 6.205, 24.399], [2.795, 7.955, 24.115], [9.332, 6.175, 21.893], [8.043, 7.95, 24.126], [9.519, 7.951, 25.509], [5.437, 4.24, 21.789], [6.576, 6.114, 22.276], [5.514, 7.944, 23.931], [8.373, 2.698, 25.943], [9.521, 0.952, 25.508], [5.559, 6.197, 25.89], [2.704, 9.842, 20.625], [0.263, 4.454, 23.918], [5.383, 1.003, 21.85], [5.301, 8.36, 17.05], [7.762, 9.587, 18.537], [0.316, 2.704, 25.875], [2.678, 2.617, 20.803], [1.412, 8.258, 17.274], [4.262, 4.452, 25.511], [5.558, 9.701, 25.88], [2.636, 6.111, 20.147], [1.386, 6.3, 22.089], [2.797, 0.953, 24.113], [1.343, 2.704, 22.35], [4.262, 7.951, 25.511], [3.371, 1.915, 17.638], [3.234, 7.887, 20.845], [10.449, 0.943, 21.821], [2.793, 4.457, 24.115], [0.315, 6.202, 25.876], [7.926, 9.614, 20.613], [0.268, 0.958, 23.917], [4.263, 0.951, 25.51], [4.275, 9.736, 21.994], [1.646, 4.309, 20.397], [8.046, 0.951, 24.123], [7.749, 6.256, 20.515], [3.116, 2.704, 25.926], [3.116, 6.206, 25.931], [7.583, 2.564, 16.301], [7.543, 6.443, 16.829], [3.939, 1.022, 20.238], [0.802, 6.331, 19.01], [6.074, 3.061, 17.476], [3.107, 1.23, 15.79], [10.261, 10.314, 17.857], [1.318, 1.594, 16.105], [6.716, 9.68, 17.055], [0.621, 9.213, 14.573], [9.463, 6.984, 17.495], [10.313, 5.104, 17.908], [9.394, 9.595, 22.076], [0.478, 3.282, 18.041], [3.948, 5.075, 13.861], [2.672, 0.56, 13.998], [9.706, 7.147, 13.004], [4.997, 4.284, 15.147], [3.325, 9.838, 16.018], [8.612, 4.738, 16.835], [10.48, 8.432, 18.351], [7.14, 0.748, 15.985], [4.37, 2.437, 15.107], [2.577, 8.43, 12.522], [1.381, 1.043, 20.382], [0.926, 8.733, 20.01], [10.326, 1.656, 17.292], [7.023, 6.431, 18.547], [6.486, 7.995, 20.594], [2.315, 9.208, 14.265], [9.389, 2.139, 15.762], [6.814, 3.43, 14.87], [2.372, 5.696, 15.069], [2.942, 7.455, 15.343], [5.438, 0.356, 17.875], [3.537, 4.704, 16.292], [4.301, 3.55, 19.82], [3.45, 8.219, 17.413], [0.941, 5.36, 16.266], [4.955, 2.037, 18.65], [6.099, 5.726, 15.841], [6.868, 4.39, 20.362]]}, "structure_after_r2SCAN": {"cell_angstrom": [10.5, 10.5, 31.0], "elements": "O Si Si O O Si Si O O Si O O O O O O Si Si O O O O O Si O O O O O Si O O Si Si Si O O O O O Si O Si O O Si O Si O O O O O O Si Si Si O Si O Si O O O O O Si Si Si O O O O O O O Hf O O Hf Hf O Hf O Hf O O Hf O O O Hf O O Hf O Hf O O Hf O O O O Hf O O O Hf Hf O O O Hf O Hf O Hf O O O Hf O Hf O Hf O O O Hf O O Hf O O Hf O Hf O O O Hf O O Ta Ta O O O Ta O O Ta O O Ta O O O O O Ta O O Ta O O O O O Ta O O Ta O O Ta O O O O Ta O Ta O O", "tags": "011101101001001000001100111100000101100011010011010001100011010011011000122121121211212112122221111211222212211222212111211221121211122122112122111111111111111111111111111111111111111111", "positions_angstrom": [[3.617, 1.126, 7.191], [9.975, 2.946, 12.015], [8.33, 0.673, 11.911], [8.474, 0.681, 10.283], [2.63, 7.328, 5.364], [6.841, 5.961, 11.432], [1.508, 1.388, 10.483], [6.095, 4.151, 5.601], [7.327, 7.138, 12.453], [1.507, 3.139, 5.987], [9.418, 0.23, 5.818], [1.879, 8.188, 9.823], [2.141, 4.634, 5.748], [0.182, 6.115, 5.81], [6.227, 2.888, 9.942], [10.441, 2.784, 5.655], [6.279, 2.517, 5.791], [1.749, 6.162, 6.14], [7.219, 9.412, 6.67], [8.988, 1.961, 7.741], [1.915, 10.474, 11.154], [8.737, 3.254, 10.975], [2.459, 2.173, 5.09], [8.832, 9.543, 6.771], [6.577, 4.452, 12.006], [4.208, 8.913, 10.504], [9.131, 7.99, 10.62], [1.528, 5.864, 13.342], [9.32, 8.074, 6.374], [2.61, 7.685, 8.46], [4.846, 8.746, 6.131], [6.202, 2.205, 7.39], [6.778, 5.261, 6.592], [8.664, 8.058, 12.192], [9.443, 6.507, 6.746], [0.371, 1.151, 9.388], [7.022, 1.667, 12.133], [1.699, 2.822, 7.582], [9.465, 6.393, 8.378], [7.808, 2.2, 5.34], [0.12, 5.81, 12.525], [5.526, 6.582, 10.753], [3.26, 8.761, 5.907], [0.101, 5.86, 10.874], [5.09, 1.649, 5.075], [9.194, 1.832, 6.116], [2.87, 1.79, 9.727], [2.642, 9.034, 10.988], [9.324, 9.931, 8.269], [7.99, 5.738, 10.327], [3.969, 6.852, 8.773], [2.619, 8.9, 7.385], [6.53, 4.688, 8.091], [9.536, 1.499, 12.655], [7.122, 3.073, 11.27], [3.077, 2.262, 8.218], [6.088, 8.315, 7.037], [6.265, 6.781, 6.547], [9.373, 6.501, 9.975], [10.063, 4.309, 12.91], [3.602, 1.123, 5.56], [0.958, 2.608, 11.414], [8.343, 5.433, 6.247], [1.749, 6.509, 7.748], [8.337, 9.636, 12.482], [7.818, 8.592, 15.769], [5.746, 3.326, 8.468], [9.362, 0.882, 8.941], [4.981, 7.685, 9.74], [5.972, 8.356, 8.67], [3.092, 10.142, 5.057], [4.138, 3.494, 8.318], [6.9, 3.219, 22.038], [0.416, 8.548, 23.628], [0.464, 10.299, 25.583], [1.567, 10.296, 22.017], [1.83, 10.297, 24.108], [4.365, 6.35, 21.151], [9.149, 1.423, 20.066], [7.079, 3.29, 24.127], [0.209, 8.52, 21.484], [5.668, 1.545, 23.638], [8.315, 3.332, 19.84], [4.282, 3.285, 21.895], [9.671, 5.041, 25.219], [6.579, 2.16, 19.782], [8.523, 10.295, 25.648], [0.252, 5.127, 21.46], [3.611, 7.13, 18.109], [8.19, 5.04, 23.84], [8.66, 2.757, 17.782], [7.079, 6.791, 24.126], [3.266, 10.295, 25.643], [8.525, 6.795, 25.648], [1.83, 3.296, 24.106], [9.613, 3.431, 21.406], [5.155, 8.337, 21.573], [6.972, 10.62, 21.914], [9.497, 5.228, 19.473], [7.082, 10.292, 24.122], [3.512, 9.954, 18.488], [9.266, 8.474, 19.876], [5.709, 3.291, 25.599], [5.663, 5.04, 23.64], [1.829, 6.797, 24.108], [2.945, 8.548, 23.824], [9.489, 6.74, 21.653], [8.194, 8.542, 23.835], [9.669, 8.543, 25.218], [5.631, 4.827, 21.523], [6.73, 6.715, 21.989], [5.665, 8.536, 23.64], [8.524, 3.29, 25.652], [9.671, 1.544, 25.217], [5.71, 6.789, 25.599], [2.859, 10.422, 20.344], [0.414, 5.046, 23.627], [5.561, 1.58, 21.556], [5.456, 8.856, 16.777], [8.305, 9.955, 18.128], [0.466, 3.296, 25.584], [2.844, 3.199, 20.487], [1.548, 8.827, 17.094], [4.412, 5.044, 25.22], [5.708, 10.293, 25.589], [2.798, 6.684, 19.865], [1.546, 6.861, 21.839], [2.947, 1.545, 23.822], [1.518, 3.292, 22.051], [4.412, 8.544, 25.22], [3.659, 2.093, 17.228], [3.335, 8.453, 20.608], [10.616, 1.515, 21.526], [2.943, 5.049, 23.824], [0.465, 6.795, 25.585], [8.122, 10.183, 20.303], [0.418, 1.55, 23.626], [4.414, 1.543, 25.219], [4.442, 10.306, 21.703], [1.817, 4.892, 20.102], [8.196, 1.543, 23.832], [7.92, 6.828, 20.256], [3.267, 3.296, 25.635], [3.266, 6.798, 25.64], [7.686, 2.741, 15.978], [7.772, 6.863, 16.573], [4.109, 1.566, 19.953], [0.92, 7.005, 18.911], [6.119, 3.462, 17.01], [3.191, 1.685, 15.35], [10.627, 11.012, 17.535], [1.528, 2.449, 15.705], [6.963, 10.029, 16.799], [0.609, 9.498, 14.442], [9.662, 7.536, 17.282], [10.532, 5.719, 17.74], [9.545, 10.166, 21.778], [0.608, 3.823, 17.879], [4.252, 5.543, 13.754], [2.637, 0.859, 13.681], [9.786, 7.15, 13.006], [5.244, 4.608, 14.994], [3.367, 10.272, 15.727], [8.949, 5.298, 16.622], [10.56, 9.086, 18.11], [7.228, 0.966, 15.542], [4.527, 2.768, 14.651], [2.566, 8.467, 12.493], [1.562, 1.634, 20.105], [1.01, 9.455, 19.738], [10.553, 2.288, 16.948], [7.231, 6.968, 18.286], [6.641, 8.592, 20.282], [2.295, 9.52, 14.096], [9.487, 2.55, 15.417], [7.034, 3.761, 14.598], [2.613, 6.03, 14.906], [3.06, 7.827, 15.166], [5.919, 0.755, 17.82], [3.7, 4.931, 16.091], [4.429, 4.027, 19.363], [3.58, 8.746, 17.152], [1.237, 5.874, 16.214], [5.11, 2.473, 18.338], [6.313, 6.06, 15.677], [7.044, 4.955, 20.084]]}, "run_times": ["melt and quench of 2 cells with the learned potential PET-MAD, 64 runs (186 atoms): 2,757 to 5,511 s each on 4 vCPUs (AMD EPYC, Intel Xeon).", "r²SCAN relaxation, 128 runs (186 atoms): 140 to 1,916 s each on 16 vCPUs (AMD EPYC, Intel Xeon).", "HSE06 single point, 4 runs (186 atoms): 699 to 1,373 s each on 16 vCPUs (AMD EPYC, Intel Xeon)."]}